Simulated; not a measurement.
{"step": "CH3N* → CH2N* + H*", "face": "D0₂₃-ZrAl₃(110)", "about": "Part of a network of reactions for the thermal atomic layer deposition of ZrAl3 on itself. The slab was cut from the crystal at rev-vdW-DF2's lattice (a = 4.007, c = 17.296 Å), and is 8.6 Å thick, with its lowest 57% of atoms held and Al outermost. In rev-vdW-DF2 it had the lowest surface energy of 26 endings of 5 low-index faces that aren't polar, each in its smallest cell, at chemical potentials midway between those of the film's equilibria with its two neighbouring solids. In rev-vdW-DF2's tests of this slab with Cl, CO and an adatom, a finer k-mesh than the energies' moved an energy of adsorption by up to 0.03 eV (1.9%), a wider cell (where the site was the same) by 0.01 eV (0.7%), and more held layers by 0.05 eV (3.6%), where the percentages are of those energies' mean size. The film is taken to be this form of the crystal, though it may grow in another, or be amorphous.", "method": "Plane-wave PAW DFT in our DFT code. rev-vdW-DF2 made the structures and vibrations, from starts that learned potentials proposed, and r²SCAN+rVV10, optB88-vdW and RPBE are single points on those structures. optB88-vdW is close kin to rev-vdW-DF2, so their agreement shows little, and RPBE has no dispersion, so it binds large fragments too weakly. A star marks what is adsorbed. Each fragment is alone in its cell on a clean face, where a film that grows is crowded and rough. Energies are electronic, with no zero-point energy unless they say so. The slab is Al66Zr18, with its lowest 48 atoms held, in a cell of 1.47 nm² by 25 Å, with a dipole correction. Its k-mesh is 2×2 shifted for structures and 3×3 shifted for energies, which are extrapolated from a Gaussian smearing of 0.2 eV. Each energy had a search for lower electronic states. rev-vdW-DF2's also tested for a magnet, and the other methods have spin only where it found one. Wavenumbers are with the slab held still, so by the reduced mass the stretch of a bond to one of its atoms is too low, by up to about half where that atom is much the lighter. Reactants and products are each at their lowest found, and apart, from runs that aren't among those timed here. Atoms count as bonded within 1.22 times the sum of their covalent radii plus 0.1 Å, and hollows of different stacking aren't told apart.", "search": "The learned potential PET-MAD began 18 scans and 40 guesses with the bonds half made, and refined the lowest, which it also tried at 24 other places. Another learned potential climbed from 32 copies of the lowest tops. DFT tried 2 of the lowest paths, and a lower one may exist. Moves between sites and conformers are taken to be faster than the step. One calculator jumped between all these structures, which is the likely cause of any warning on its trajectory's energy.", "known_errors": ["Against 15 barriers of small molecules on Ru, Rh, Ir and NiAl, derived from measurements (three are those of functionals that match molecular beams, one of them RPBE), the mean absolute error was 0.41 eV (46% of the mean size) in rev-vdW-DF2, 0.50 (55%) in r²SCAN+rVV10, 0.35 (39%) in optB88-vdW and 0.16 (18%) in RPBE. On average rev-vdW-DF2 put the 7 from the gas 0.56 eV (77%) too low, the 5 splittings on the surface 0.29 eV (31%) too low and the 3 recombinations 0.28 eV (22%) too high. In rev-vdW-DF2, 29 differences between them of over 0.2 eV (0.87 on average) were 58% off, and 86% had the right sign. So rev-vdW-DF2 missed our pass mark (0.2 eV and 25%, with differences under 50% off and 85% right in sign). RPBE met it. Trends between faces are barely tested. No measured case had a halogen, a precursor or a large ligand, or was on Mo or a silicide.", "A random 162 steps were searched again on PET-MAD alone, about three times as hard and from another seed. In rev-vdW-DF2 its top was over 0.1 eV lower (about 14% of a typical barrier) in 24, and that much higher in 11. Only 10 of the lower ones were converged saddles that lead to the products, and those were at most 0.5 eV lower.", "As a test of the program alone, VASP made r²SCAN+rVV10 single points on the same structures for 1099 steps of smaller fragments without spin. Its barriers differed from our DFT code's by a mean 0.004 eV (0.6% of their mean size), and by at most 0.03."], "outcome": "The top is a saddle that was converged on DFT's forces, with a negative curvature along its mode. DFT relaxations from its two sides gave the structures before and after it. Those could stop at 0.05 eV/Å, so either may be a shelf and no true minimum.", "top_above_the_reactants_eV": {"rev-vdW-DF2": 1.04, "r²SCAN+rVV10": 1.12, "optB88-vdW": 1.1, "RPBE": 1.18, "range": "0.14 eV, 13% of their mean size (0.08 eV without RPBE)"}, "reaction_energy_eV": {"rev-vdW-DF2": 0.23, "r²SCAN+rVV10": 0.26, "optB88-vdW": 0.28, "RPBE": 0.33, "range": "0.10 eV, 36% of their mean size (0.05 eV without RPBE)", "signs": "agree"}, "rates": {"about": "By transition-state theory, at kT/h over the highest in free energy of the top and the two sides, with no tunnelling, diffusion or count of equivalent paths. Where two fragments meet, a constant is per site, and is to be multiplied by both coverages. The adsorbate's atoms vibrate harmonically on a rigid slab, with imaginary modes and those under 50 cm⁻¹ raised to that, which understates the entropy of what is loosely bound.", "°C": [200, 300, 400], "forward": {"rev-vdW-DF2_zero_point_change_to_the_top_eV": -0.16, "rev-vdW-DF2_prefactor_over_the_top_at_300_°C_per_s": "4.2e+12", "log10_rate_constant_per_s": {"rev-vdW-DF2": [3.2, 4.9, 6.1], "r²SCAN+rVV10": [2.4, 4.2, 5.5], "optB88-vdW": [2.6, 4.4, 5.6], "RPBE": [1.7, 3.7, 5.1], "range": [1.5, 1.2, 1.0], "range_without_RPBE": [0.8, 0.7, 0.6]}}, "backward": {"rev-vdW-DF2_zero_point_change_to_the_top_eV": 0.0, "rev-vdW-DF2_prefactor_over_the_top_at_300_°C_per_s": "1.0e+13", "log10_rate_constant_per_s": {"rev-vdW-DF2": [4.4, 5.9, 7.0], "r²SCAN+rVV10": [3.9, 5.5, 6.7], "optB88-vdW": [4.2, 5.8, 6.9], "RPBE": [4.0, 5.6, 6.7], "range": [0.5, 0.4, 0.3], "range_without_RPBE": [0.5, 0.4, 0.3]}}}, "in_rev-vdW-DF2": {"apart": {"CH3N*": "N to 2 Al and 1 Zr", "CH2N*": "C to 1 Zr; N to 2 Al and 1 Zr", "H*": "H to 2 Al"}, "along_the_path": {"before": {"eV_against_the_top_on_the_structures_mesh": -1.02, "parting_C1–H4_Å": 1.1, "bonded": "N to 2 Al and 1 Zr"}, "top": {"eV_against_the_top_on_the_structures_mesh": 0.0, "parting_C1–H4_Å": 1.76, "bonded": "C to 1 Zr; H to 1 Al and 1 Zr; N to 2 Al and 1 Zr"}, "after": {"eV_against_the_top_on_the_structures_mesh": -0.44, "parting_C1–H4_Å": 2.45, "bonded": "C to 1 Zr; H to 2 Al and 1 Zr; N to 2 Al and 1 Zr"}}, "at_the_top": {"bonds_to_the_slab_Å": {"C1–Zr(s)": [2.67], "H4–Al(s)": [1.8], "H4–Zr(s)": [1.99], "N5–Al(s)": [1.9, 1.91], "N5–Zr(s)": [2.46]}, "own_bonds_Å": {"C1–H2": 1.1, "C1–H3": 1.1, "C1–N5": 1.36}, "bader_charge_e": -1.98, "bader_charges_e": {"C1": 0.35, "H2": 0.03, "H3": 0.04, "H4": -0.6, "N5": -1.8}, "work_function_eV": {"clean": 4.21, "with_it": 4.02}, "d_band_centre_of_the_bonded_atoms_when_clean_eV": 1.24, "largest_move_of_a_slab_atom_Å": 0.22, "wavenumbers_cm-1": "675i 179 210 334 400 528 577 811 1129 1164 1243 1332 1452 2945 3029", "structure_Å": "C1 0.00 0.00 1.31; H2 -0.95 -0.39 1.68; H3 0.49 0.74 1.96; H4 -0.15 1.46 0.34; N5 0.78 -0.79 0.52; Zr(s) -0.38 0.37 -1.31; Al(s) -0.95 3.04 0.03; Al(s) 2.40 -0.15 -0.25; Al(s) 0.12 -2.40 -0.28"}}, "run_times": ["a search for a fragment's poses with the learned potential PET-MAD (89 atoms): 241 s on 16 vCPUs (Intel Xeon).", "a search for a step's saddles with the learned potential PET-MAD (89 atoms): 1,095 s on 16 vCPUs (Intel Xeon).", "rev-vdW-DF2 search for a saddle and its ends in our DFT code, with the learned potential PET-MAD choosing the steps (89 atoms): 2,029 s on 16 vCPUs (Intel Xeon).", "rev-vdW-DF2 relaxation of a slab in our DFT code (84 atoms): 34 s on 16 vCPUs (Intel Xeon).", "rev-vdW-DF2 single point on a slab in our DFT code, with a search for lower electronic states, 3 runs (84 to 89 atoms): 63 to 629 s each on 16 vCPUs (AMD EPYC, Intel Xeon).", "r²SCAN+rVV10 single point on a slab in our DFT code, with a search for lower electronic states, 2 runs (84 to 89 atoms): 99 to 259 s each on 16 vCPUs (AMD EPYC, Intel Xeon).", "optB88-vdW single point on a slab in our DFT code, with a search for lower electronic states, 2 runs (84 to 89 atoms): 56 to 65 s each on 16 vCPUs (AMD EPYC, Intel Xeon).", "RPBE single point on a slab in our DFT code, with a search for lower electronic states, 2 runs (84 to 89 atoms): 31 to 58 s each on 16 vCPUs (AMD EPYC, Intel Xeon).", "searches for saddles and their ends with a learned potential, and not DFT (89 atoms): 30 s on one shared H100.", "rev-vdW-DF2 force constants of an adsorbate by finite differences in our DFT code (89 atoms): 1,112 s on 16 vCPUs (Intel Xeon)."]}